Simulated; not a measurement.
{"series": "Core levels after adsorption of H2O on α-cristobalite SiO₂(101)", "what_changes": "how the surface is ended", "about": "These values are gathered from the members' own records, and the series may have further members that aren't given here. A pair of members is compared in the methods that have both. The methods disagree on it if two put it in opposite orders, each by more than any stated margin, and it's otherwise too close to tell if one is within that margin. Signs are counted likewise. A percentage is null where the mean size is within the margin. Agreement between methods doesn't show that they're right.", "quantities": [{"quantity": "O 1s binding energy from the clean face's vacuum level, in eV", "methods_and_checks": ["Plane-wave PAW DFT in VASP 6.6.1, as the difference of total energies with and without a core hole, corrected on a surface for the hole's periodic images. Each functional takes the same structure, which r²SCAN+rVV10 in our DFT code relaxed, mostly from a learned potential's proposal. Each element's binding energies are tied to one measured line, so the functionals' agreement on their size shows little, and it's their changes between members that test them. The runs have a frozen core, and on our test molecules r²SCAN's 2p shifts of Al, Si, P and S were on average 6 to 7% larger than all-electron PySCF's, by up to 0.6 eV, and some metals' were off by as large a share or more. A small shift whose initial- and final-state parts nearly cancel can be off by a larger one. A member with unlike atoms of an element gives the sort that its note names. Unless the quantity names an element, that atom can be of another element from one member to the next, as the one that binds comes first. Outside metals each face has its own zero, its vacuum level, so a change of binding energy between faces includes that of their potentials, and spectra wouldn't show it as it stands. Members can differ in their site and coverage, and their own records have the known errors."], "members": [{"member": "α-cristobalite SiO₂(101) with 4.9 single silanols per nm²", "note": "1s of O in H2O (which has no bond to the surface), bonded to 2 H; its sort is unchecked against measurements", "r²SCAN": 539.8, "HSE06": 539.79, "PBEsol": 539.76}, {"member": "α-cristobalite SiO₂(101) with 2.4 OSiMe₃ and 2.4 OH per nm²", "note": "1s of O in H2O (which has no bond to the surface), bonded to 2 H; its sort is unchecked against measurements", "r²SCAN": 537.71, "HSE06": 537.69, "PBEsol": 537.63}], "agreement": {"margin": 0.1, "all methods": {"on_each_member's_sign": {"agree": 2, "disagree": 0}, "on_each_pair's_order": {"agree": 1, "disagree": 0}}, "HSE06 against r²SCAN": {"on_each_member's_sign": {"agree": 2, "disagree": 0}, "on_each_pair's_order": {"agree": 1, "disagree": 0}, "mean_difference": -0.015, "mean_absolute_difference_as_percent_of_the_mean_size": 0.0, "mean_absolute_difference_in_changes_between_members_as_percent_of_their_mean_size": 0.5}, "PBEsol against r²SCAN": {"on_each_member's_sign": {"agree": 2, "disagree": 0}, "on_each_pair's_order": {"agree": 1, "disagree": 0}, "mean_difference": -0.06, "mean_absolute_difference_as_percent_of_the_mean_size": 0.0, "mean_absolute_difference_in_changes_between_members_as_percent_of_their_mean_size": 1.9}}}, {"quantity": "shift from free H2O's O bonded to 2 H, in eV", "methods_and_checks": ["Plane-wave PAW DFT in VASP 6.6.1, as the difference of total energies with and without a core hole, corrected on a surface for the hole's periodic images. Each functional takes the same structure, which r²SCAN+rVV10 in our DFT code relaxed, mostly from a learned potential's proposal. Each element's binding energies are tied to one measured line, so the functionals' agreement on their size shows little, and it's their changes between members that test them. The runs have a frozen core, and on our test molecules r²SCAN's 2p shifts of Al, Si, P and S were on average 6 to 7% larger than all-electron PySCF's, by up to 0.6 eV, and some metals' were off by as large a share or more. A small shift whose initial- and final-state parts nearly cancel can be off by a larger one. A member with unlike atoms of an element gives the sort that its note names. Unless the quantity names an element, that atom can be of another element from one member to the next, as the one that binds comes first. Outside metals each face has its own zero, its vacuum level, so a change of binding energy between faces includes that of their potentials, and spectra wouldn't show it as it stands. Members can differ in their site and coverage, and their own records have the known errors."], "members": [{"member": "α-cristobalite SiO₂(101) with 4.9 single silanols per nm²", "note": "1s of O in H2O (which has no bond to the surface), bonded to 2 H; counted from free H2O's O bonded to 2 H; its sort is unchecked against measurements", "r²SCAN": -0.1, "HSE06": -0.11, "PBEsol": -0.14}, {"member": "α-cristobalite SiO₂(101) with 2.4 OSiMe₃ and 2.4 OH per nm²", "note": "1s of O in H2O (which has no bond to the surface), bonded to 2 H; counted from free H2O's O bonded to 2 H; its sort is unchecked against measurements", "r²SCAN": -2.19, "HSE06": -2.21, "PBEsol": -2.27}], "agreement": {"margin": 0.1, "all methods": {"on_each_member's_sign": {"agree": 1, "disagree": 0, "too_close_to_tell": 1}, "on_each_pair's_order": {"agree": 1, "disagree": 0}}, "HSE06 against r²SCAN": {"on_each_member's_sign": {"agree": 1, "disagree": 0, "too_close_to_tell": 1}, "on_each_pair's_order": {"agree": 1, "disagree": 0}, "mean_difference": -0.015, "mean_absolute_difference_as_percent_of_the_mean_size": 1.3, "mean_absolute_difference_in_changes_between_members_as_percent_of_their_mean_size": 0.5}, "PBEsol against r²SCAN": {"on_each_member's_sign": {"agree": 1, "disagree": 0, "too_close_to_tell": 1}, "on_each_pair's_order": {"agree": 1, "disagree": 0}, "mean_difference": -0.06, "mean_absolute_difference_as_percent_of_the_mean_size": 5.2, "mean_absolute_difference_in_changes_between_members_as_percent_of_their_mean_size": 1.9}}}]}